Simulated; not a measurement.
{"formula": "SrAgCl4", "space_group": "Pmmn", "property": "electric field gradients and quadrupole couplings", "method": {"name": "r²SCAN+rVV10", "program": "dft", "known_error": "In our tests on 74 crystals, 83 quadrupole couplings of various elements lay typically 10% from the measured ones, and within 25% four times in five, though small ones can be far off."}, "notes": ["The gradients are for atoms at rest. Vzz is the tensor's principal value of largest size. A coupling is the size of eQVzz/h, for the isotope's tabulated quadrupole moment Q (Stone, IAEA, INDC(NDS)-0833, 2021). A site's number counts its element's sites in the structure's order."], "caution": "Some of these results are doubtful; see the notes after them.", "structure": {"origin_choice": 2, "cell": {"a": 4.806, "b": 8.638, "c": 7.419}, "sites": [["Ag", "2a", 0.25, 0.25, 0.0621], ["Sr", "2b", 0.25, 0.75, 0.5108], ["Cl", "2a", 0.25, 0.25, 0.7395], ["Cl", "2b", 0.25, 0.75, 0.9306], ["Cl", "4e", 0.25, 0.0587, 0.3355]], "relaxed_in": "r²SCAN+rVV10", "starting_structure": "a calculated one from the Alexandria database"}, "values": {"sites": {"Ag": {"Vzz_1e21_V_per_m2": 12.6, "asymmetry": 0.21}, "Sr": {"Vzz_1e21_V_per_m2": 1.53, "asymmetry": 0.34, "isotope": "87Sr", "quadrupole_coupling_size_MHz": 11.2, "highest_NQR_line_MHz": 1.86}, "Cl1": {"Vzz_1e21_V_per_m2": 17.6, "asymmetry": 0.34, "Vzz_axis": "along c (towards a neighbouring Ag)", "isotope": "35Cl", "quadrupole_coupling_size_MHz": 34.8, "highest_NQR_line_MHz": 17.7}, "Cl2": {"Vzz_1e21_V_per_m2": 27.6, "asymmetry": 0.12, "Vzz_axis": "along a (towards a neighbouring Ag)", "isotope": "35Cl", "quadrupole_coupling_size_MHz": 54.6, "highest_NQR_line_MHz": 27.4}, "Cl3": {"Vzz_1e21_V_per_m2": 7.75, "asymmetry": 0.22, "Vzz_axis": "towards a neighbouring Ag", "isotope": "35Cl", "quadrupole_coupling_size_MHz": 15.3, "highest_NQR_line_MHz": 7.72}}}, "ground_state": {"method": "r²SCAN+rVV10", "program": "dft", "energy_above_hull_meV_per_atom": 46, "magnetic_order": "none"}, "notes_on_the_results": {"notes": ["By Löwdin's projections, Cl1's p orbital along the axis of Vzz holds 1.65 electrons, and the two across it 1.91 each on average; Cl2's p orbital along the axis of Vzz holds 1.55 electrons, and the two across it 1.94 each on average; Cl3's p orbital along the axis of Vzz holds 1.77 electrons, and the two across it 1.87 each on average. These counts move charge from anions to cations, so they compare only between sites with like neighbours, and to about 0.03 electron. In our tests such counts followed large changes of a gradient, but not always those of about 10%.", "At Ag and Sr, a coarser mesh of k-points may change the gradient by up to a quarter, or by 0.04 × 10²¹ V/m² where it is small.", "The remaining notes are on the crystal's structure and ground state.", "By the formula's charges, there are holes on its Ag or its anions, which r²SCAN+rVV10 may spread too far. So the real crystal may have moments or a gap, as most other salts with such holes do in our calculations."]}, "run_times": {"this_property": ["r²SCAN+rVV10 single point with electric field gradients, 2 runs (12 atoms): 20 s (600 k-points) and 24 s (280 k-points) on 16 vCPUs (Intel Xeon).", "r²SCAN+rVV10 single point (12 atoms, 280 k-points): 22 s on 16 vCPUs (Intel Xeon).", "Together these used 18 vCPU-minutes."]}}